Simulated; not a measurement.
{"formula": "MgMnV(PO4)2F2", "space_group": "P1", "property": "magnetic ground state among collinear orders", "method": {"name": "r²SCAN+U (U = 1.7 eV on Mn and 1 eV on V)", "program": "dft", "known_error": "On oxides and halides with a U in our tests, it told rightly whether a magnet has a net moment or is an antiferromagnet in 158 of 184, missed measured ordered moments by 0.3 μB on average, and gave an order to 10 of 11 that really have none. Its competing phases and elements may have used any of our builds. Put on one zero, their energies agreed within 0.13 meV per atom in nine of ten, but about one magnetic run in fifty ended in another state."}, "notes": ["The moments are spins alone, and a site's is that within a sphere whose radius is about 0.4 of its atom's shortest bond.", "A label such as O8 counts that element's sites, in the structure's order.", "In our tests on oxides, the gap in r²SCAN with a U missed measured ones by 0.5 eV on average, and was about as often too wide as too narrow."], "caution": "Some of these results are doubtful; see the notes after them.", "values": {"magnetic_order": "antiferromagnetic", "kind_of_order_is_decided_in_this_method": true, "net_moment_μB_per_formula_unit": 0.0, "site_moments_μB": {"Mn": [4.09, -4.09], "V": [0.81, -0.81], "O8": [0.05, -0.05]}, "list_of_orders": [{"order": "the ground state's order (spins opposed in all of the Mn–V pairs at 3.56 Å, all at 3.94 Å, all at 5.16 Å and half of the Mn–Mn pairs at 5.27 Å)", "energy_meV_per_magnetic_atom": -4.7}, {"order": "spins opposed in all of the Mn–V pairs at 3.56 Å, none at 3.94 Å, all at 5.16 Å and half of the Mn–Mn pairs at 5.27 Å", "energy_meV_per_magnetic_atom": -2.5}, {"order": "spins opposed in all of the Mn–V pairs at 3.56 Å, all at 3.94 Å, none at 5.16 Å and all of the Mn–Mn pairs at 5.27 Å", "energy_meV_per_magnetic_atom": -2.0}, {"order": "parallel spins", "energy_meV_per_magnetic_atom": 0}, {"order": "Mn opposed to V (spins opposed in all of the Mn–V pairs at 3.56 Å, all at 3.94 Å, all at 5.16 Å and none of the Mn–Mn pairs at 5.27 Å)", "energy_meV_per_magnetic_atom": 5.2}]}, "structure": {"cell": {"a": 5.265, "b": 5.277, "c": 7.464, "alpha": 105.65, "beta": 109.98, "gamma": 97.18}, "sites": [["Mg", "1a", 0, 0, 0], ["Mn", "1a", 0.411, 0.0818, 0.7997], ["V", "1a", -0.0662, 0.5943, 0.3315], ["P", "1a", 0.3063, 0.6287, 0.0582], ["P", "1a", 0.5715, 0.5413, 0.5961], ["O", "1a", 0.1118, 0.7366, 0.1668], ["O", "1a", 0.2737, 0.4823, 0.4372], ["O", "1a", 0.2501, 0.7733, 0.9007], ["O", "1a", 0.2192, 0.3184, 0.9714], ["O", "1a", 0.6019, 0.3645, 0.7243], ["O", "1a", 0.68, 0.8409, 0.7302], ["O", "1a", 0.6146, 0.7227, 0.1986], ["O", "1a", 0.7584, 0.4771, 0.4705], ["F", "1a", 0.078, -0.0619, 0.5223], ["F", "1a", 0.7995, 0.2394, 0.112]], "relaxed_in": "r²SCAN+U (U = 1.7 eV on Mn and 1 eV on V)", "starting_structure": "a calculated one from the Materials Project"}, "ground_state": {"method": "r²SCAN+U", "program": "dft", "energy_above_hull_meV_per_atom": 61}, "notes_on_the_results": {"notes": ["By their coarse meshes of k-points, the list's energies can be several meV off.", "The crystal's relaxation moved far from the starting structure.", "Another structure of this formula, one from the Materials Project in space group P-1, lies 6 meV per atom below the crystal.", "Spins are opposed in all of the Mn–V pairs at 3.56 Å and in all at 3.94 Å. The spins form alternating (101) layers, 3.3 Å apart.", "This is the lowest state found from 16 collinear starts. The list's distances and energies, per Mn or V atom, are from rougher runs with fewer k-points, on the structure relaxed from parallel spins. With the full k-points, and relaxed only where that promised a gain, this state lies 4.7 meV per Mn or V atom below parallel spins. Relaxing this order promised next to no gain, so its structure is the one to which the parallel start relaxed. The list leaves out further states, from −1.5 up.", "The electrons with a U may settle in several states, and this is the lowest that a search found in this cell."]}}